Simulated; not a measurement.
{"step": "Me-amd* + H2O* → HMe-amd* + OH*", "abbreviations": {"HMe-amd": "N,N'-dimethylacetamidine, C4H10N2", "Me-amd": "N,N'-dimethylacetamidinate, C4H9N2"}, "face": "Cu(111)", "about": "Part of a network of reactions for the thermal atomic layer deposition of Cu on itself. The slab was cut from the crystal at rev-vdW-DF2's lattice (a = 3.608 Å), and is 6.2 Å thick, with its lowest 50% of atoms held. In rev-vdW-DF2's tests of this slab with Cl, CO and an adatom, a finer k-mesh than the energies' moved an energy of adsorption by up to 0.02 eV (1.4%), a wider cell (where the site was the same) by 0.03 eV (2.2%), and more held layers by 0.04 eV (3.0%), where the percentages are of those energies' mean size.", "method": "Plane-wave PAW DFT in our DFT code. rev-vdW-DF2 made the structures and vibrations, from starts that learned potentials proposed, and r²SCAN+rVV10, optB88-vdW and RPBE are single points on those structures. optB88-vdW is close kin to rev-vdW-DF2, so their agreement shows little, and RPBE has no dispersion, so it binds large fragments too weakly. A star marks what is adsorbed. Each fragment is alone in its cell on a clean face, where a film that grows is crowded and rough. Energies are electronic, with no zero-point energy unless they say so. The slab is Cu64, with its lowest 32 atoms held, in a cell of 0.90 nm² by 25 Å, with a dipole correction. Its k-mesh is 2×2 shifted for structures and 4×4 shifted for energies, which are extrapolated from a Gaussian smearing of 0.2 eV. Each energy had a search for lower electronic states. rev-vdW-DF2's also tested for a magnet, and the other methods have spin only where it found one. Wavenumbers are with the slab held still, so by the reduced mass the stretch of a bond to one of its atoms is too low, by up to about half where that atom is much the lighter. Reactants and products are each at their lowest found, and apart, from runs that aren't among those timed here. Atoms count as bonded within 1.22 times the sum of their covalent radii plus 0.1 Å, and hollows of different stacking aren't told apart.", "search": "The learned potential PET-MAD began 18 scans and 40 guesses with the bonds half made, and refined the lowest, which it also tried at 24 other places. Another learned potential climbed from 32 copies of the lowest tops. DFT tried 2 of the lowest paths, and a lower one may exist. Moves between sites and conformers are taken to be faster than the step. One calculator jumped between all these structures, which is the likely cause of any warning on its trajectory's energy.", "known_errors": ["Against 15 barriers of small molecules on Ru, Rh, Ir and NiAl, derived from measurements (three are those of functionals that match molecular beams, one of them RPBE), the mean absolute error was 0.41 eV (46% of the mean size) in rev-vdW-DF2, 0.50 (55%) in r²SCAN+rVV10, 0.35 (39%) in optB88-vdW and 0.16 (18%) in RPBE. On average rev-vdW-DF2 put the 7 from the gas 0.56 eV (77%) too low, the 5 splittings on the surface 0.29 eV (31%) too low and the 3 recombinations 0.28 eV (22%) too high. In rev-vdW-DF2, 29 differences between them of over 0.2 eV (0.87 on average) were 58% off, and 86% had the right sign. So rev-vdW-DF2 missed our pass mark (0.2 eV and 25%, with differences under 50% off and 85% right in sign). RPBE met it. Trends between faces are barely tested. No measured case had a halogen, a precursor or a large ligand, or was on Mo or a silicide.", "A random 162 steps were searched again on PET-MAD alone, about three times as hard and from another seed. In rev-vdW-DF2 its top was over 0.1 eV lower (about 14% of a typical barrier) in 24, and that much higher in 11. Only 10 of the lower ones were converged saddles that lead to the products, and those were at most 0.5 eV lower.", "As a test of the program alone, VASP made r²SCAN+rVV10 single points on the same structures for 1099 steps of smaller fragments without spin. Its barriers differed from our DFT code's by a mean 0.004 eV (0.6% of their mean size), and by at most 0.03."], "outcome": "The top is a saddle that was converged on DFT's forces, with a negative curvature along its mode. DFT relaxations from its two sides gave the structures before and after it. Those could stop at 0.05 eV/Å, so either may be a shelf and no true minimum.", "top_above_the_reactants_eV": {"rev-vdW-DF2": 0.11, "r²SCAN+rVV10": 0.05, "optB88-vdW": 0.11, "RPBE": 0.41, "range": "0.36 eV, 212% of their mean size (0.06 eV without RPBE)"}, "reaction_energy_eV": {"rev-vdW-DF2": -0.01, "r²SCAN+rVV10": -0.09, "optB88-vdW": -0.03, "RPBE": 0.05, "range": "0.14 eV, of values near zero (0.08 eV without RPBE)", "signs": "differ, but only by RPBE's"}, "rates": {"about": "By transition-state theory, at kT/h over the highest in free energy of the top and the two sides, with no tunnelling, diffusion or count of equivalent paths. Where two fragments meet, a constant is per site, and is to be multiplied by both coverages. The adsorbate's atoms vibrate harmonically on a rigid slab, with imaginary modes and those under 50 cm⁻¹ raised to that, which understates the entropy of what is loosely bound.", "°C": [200, 300, 400], "forward": {"rev-vdW-DF2_zero_point_change_to_the_top_eV": -0.07, "rev-vdW-DF2_prefactor_over_the_top_at_300_°C_per_s": "3.9e+10", "log10_rate_constant_per_s": {"rev-vdW-DF2": [10.2, 10.2, 10.2], "r²SCAN+rVV10": [10.9, 10.8, 10.7], "optB88-vdW": [10.2, 10.2, 10.2], "RPBE": [7.0, 7.6, 8.0], "range": [3.9, 3.2, 2.7], "range_without_RPBE": [0.7, 0.6, 0.5]}}, "backward": {"rev-vdW-DF2_zero_point_change_to_the_top_eV": -0.1, "rev-vdW-DF2_prefactor_over_the_top_at_300_°C_per_s": "6.8e+11", "log10_rate_constant_per_s": {"rev-vdW-DF2": [11.6, 11.6, 11.7], "r²SCAN+rVV10": [11.5, 11.5, 11.6], "optB88-vdW": [11.4, 11.5, 11.5], "RPBE": [9.2, 9.6, 9.9], "range": [2.4, 2.0, 1.8], "range_without_RPBE": [0.2, 0.1, 0.2]}}}, "in_rev-vdW-DF2": {"apart": {"Me-amd*": "N to 1 Cu (×2)", "H2O*": "no bond to the slab", "HMe-amd*": "N to 1 Cu", "OH*": "O to 3 Cu"}, "along_the_path": {"before": {"eV_against_the_top_on_the_structures_mesh": -0.19, "parting_O16–H17_Å": 1.0, "forming_N5–H17_Å": 1.82, "bonded": "N to 1 Cu (×2); O to 1 Cu"}, "top": {"eV_against_the_top_on_the_structures_mesh": 0.0, "parting_O16–H17_Å": 1.14, "forming_N5–H17_Å": 1.37, "bonded": "N to 1 Cu (×2); O to 2 Cu"}, "after": {"eV_against_the_top_on_the_structures_mesh": -0.16, "parting_O16–H17_Å": 1.6, "forming_N5–H17_Å": 1.06, "bonded": "N to 1 Cu; O to 2 Cu"}}, "at_the_top": {"bonds_to_the_slab_Å": {"N5–Cu(s)": [2.13], "N11–Cu(s)": [2.01], "O16–Cu(s)": [2.15, 2.21]}, "own_bonds_Å": {"C1–N5": 1.47, "N5–C6": 1.37, "C6–C7": 1.51, "C6–N11": 1.32, "N11–C12": 1.46}, "bader_charge_e": -0.54, "bader_charges_e": {"C1": 0.31, "N5": -1.11, "C6": 0.99, "C7": 0.01, "N11": -1.12, "C12": 0.32, "O16": -1.16}, "work_function_eV": {"clean": 5.02, "with_it": 3.35}, "d_band_centre_of_the_bonded_atoms_when_clean_eV": -2.44, "largest_move_of_a_slab_atom_Å": 0.17, "wavenumbers_cm-1": "373i 43 68 83 105 118 132 176 191 206 219 252 284 321 355 370 409 515 537 571 674 745 819 973 1001 1020 1073 1087 1099 1118 1137 1285 1340 1355 1376 1403 1408 1423 1429 1435 1443 1456 1513 1606 2880 2890 2943 2945 2951 2967 2969 3012 3064 3642", "structure_Å": "C1 0.00 0.00 2.91; H2 0.23 -0.10 3.98; H3 0.07 -1.00 2.45; H4 -1.04 0.34 2.79; N5 0.95 0.88 2.22; C6 1.19 2.11 2.76; C7 0.49 2.50 4.03; H8 0.92 1.99 4.91; H9 -0.57 2.21 3.97; H10 0.54 3.58 4.20; N11 2.04 2.92 2.15; C12 2.50 4.11 2.86; H13 1.78 4.94 2.81; H14 3.43 4.46 2.39; H15 2.73 3.90 3.92; O16 3.05 -0.40 1.79; H17 2.14 0.20 2.12; H18 3.67 -0.68 2.48; Cu(s) 0.95 0.71 0.10; Cu(s) 2.35 2.89 0.17; Cu(s) 2.35 -1.57 0.04; Cu(s) 3.69 0.67 0.03"}}, "run_times": ["a search for a fragment's poses with the learned potential PET-MAD (79 atoms): 983 s on 16 vCPUs (Intel Xeon).", "a search for a step's saddles with the learned potential PET-MAD (82 atoms): 1,466 s on 16 vCPUs (AMD EPYC).", "rev-vdW-DF2 search for a saddle and its ends in our DFT code, with the learned potential PET-MAD choosing the steps (82 atoms): 792 s on 16 vCPUs (AMD EPYC).", "rev-vdW-DF2 relaxation of a slab in our DFT code (64 atoms): 33 s on 16 vCPUs (AMD EPYC).", "rev-vdW-DF2 single point on a slab in our DFT code, with a search for lower electronic states, 3 runs (64 to 82 atoms): 22 to 576 s each on 16 vCPUs (AMD EPYC, Intel Xeon).", "r²SCAN+rVV10 single point on a slab in our DFT code, with a search for lower electronic states, 2 runs (64 to 82 atoms): 210 s each on 16 vCPUs (AMD EPYC).", "optB88-vdW single point on a slab in our DFT code, with a search for lower electronic states, 2 runs (64 to 82 atoms): 73 to 132 s each on 16 vCPUs (Intel Xeon).", "RPBE single point on a slab in our DFT code, with a search for lower electronic states, 2 runs (64 to 82 atoms): 50 to 80 s each on 16 vCPUs (AMD EPYC).", "searches for saddles and their ends with a learned potential, and not DFT (82 atoms): 25 s on one shared H100.", "rev-vdW-DF2 force constants of an adsorbate by finite differences in our DFT code, 3 runs (82 atoms): 548 to 1,587 s each on 16 vCPUs (AMD EPYC, Intel Xeon)."]}